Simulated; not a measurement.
{"formula": "NaAs4O6At", "space_group": "P6/mmm", "property": "relaxed structure and formation energy", "method": {"name": "r²SCAN+rVV10", "program": "our DFT code", "known_error": "On layered crystals in our tests, it missed measured formation enthalpies by 0.08 eV per atom and volumes by 1.9% on average."}, "notes": ["A learned potential took the relaxation's first steps, and DFT finished it. No distortion of lower symmetry was looked for, except any that an order of spins or orbitals brings, so the crystal may be unstable against one.", "The values with spin–orbit coupling rest on a further run, with no atom moved. All the others leave it out. In our tests on six compounds, our DFT code and VASP differed by 0.01 eV per atom on average in the coupling's effect on the formation energy.", "The hull is built from a list of measured and predicted phases of these elements, in the same method. Most of those were relaxed by a learned potential and then loosely by DFT, which in a few left the potential's cell as it was.", "Our list of phases has no other structure of this formula, so none was compared.", "Nearly all the compounds of At from which the hull is built are copies of like elements' compounds, so a missing competing phase is likelier than usual.", "Spin–orbit coupling, left out unless a result names it, is strong in At. In our r²SCAN tests it raised four astatides' formation energies by 0.2 eV per At atom, lowered KAtF₄'s by as much, and narrowed the astatides' gaps by up to 0.9 eV.", "Astatine has no stable isotope, so this crystal is radioactive.", "The gap in r²SCAN+rVV10 is typically 20 to 30% too narrow, by our tests.", "With spin–orbit coupling a gap in r²SCAN+rVV10 is usually too narrow, so it needn't be nearer the real one than the gap without."], "structure": {"cell": {"a": 5.264, "c": 9.02}, "sites": [["Na", "1a", 0, 0, 0], ["As", "4h", "1/3", "2/3", 0.2753], ["O", "6i", 0.5, 0, 0.1667], ["At", "1b", 0, 0, 0.5]], "relaxed_in": "r²SCAN+rVV10", "before_relaxation": {"source": "a guess, made by putting other elements into another crystal's structure, with its cell estimated from like compounds, by learned potentials and a fit to DFT's volumes", "space_group": "P6/mmm", "cell": {"a": 5.287, "c": 9.125}, "sites": [["Na", "1a", 0, 0, 0], ["As", "4h", "1/3", "2/3", 0.2756], ["O", "6i", 0.5, 0, 0.1683], ["At", "1b", 0, 0, 0.5]]}}, "values": {"formation_energy_eV_per_atom": -1.293, "energy_above_hull_meV_per_atom": 0, "band_gap_eV": 2.72, "gap_is_direct": false, "least_direct_gap_eV": 3.25, "density_g_per_cm3": 4.82, "volume_Å3_per_atom": 18.04, "magnetic_order": "none", "formation_energy_with_spin_orbit_eV_per_atom": -1.277, "band_gap_with_spin_orbit_eV": 2.5, "least_direct_gap_with_spin_orbit_eV": 2.99, "dimensions_of_bonding": 2, "is_polar": false, "nearest_neighbours_Å": {"As–O": 1.81, "Na–O": 3.03, "As–At": 3.65}, "neighbours": {"Na": "12 O at 3.03 Å", "As": "3 O at 1.81 Å [AsO₃ trigonal pyramid]", "O": "2 As at 1.81 Å (114° apart) and 2 Na at 3.03 Å", "At": "12 As at 3.65 Å"}, "lowest_mixture_of_other_formulas": [{"formula": "As2O3", "space_group": "P2_1/c", "share_of_atoms": 0.833, "formation_energy_eV_per_atom": -1.299, "structure_is_from": "the Materials Project"}, {"formula": "NaAt", "space_group": "Fm-3m", "share_of_atoms": 0.167, "formation_energy_eV_per_atom": -1.26, "structure_is_by_analogy": true}], "energy_above_that_mixture_meV_per_atom": 0}, "notes_on_the_results": {"notes": ["Through its 12 O, Na shares edges with 6 Na and 12 As. Through its 3 O, As shares edges with 3 Na, and corners with 3 As (As–O–As 114°). That count leaves out At.", "The strongest bonds, judged by their lengths, form layers and single At atoms, and the shortest contact between those is As–At at 3.65 Å.", "The formation energy is relative to bcc Na, grey As, O₂ molecules and solid At₂ (a calculated form, as the solid has never been made).", "The relaxed crystal is itself among the listed phases, one built by analogy with a form of NaAs₄O₆I.", "No moments survive from a start with parallel spins.", "The band gap is indirect, from L to Γ. The least direct gap lies at M."]}, "run_times": {"relaxation_and_ground_state": ["The learned potential PET-MAD, first guess at the structure, which DFT may not use (12 atoms): 12 s on 4 vCPUs (AMD EPYC).", "Our DFT code, r²SCAN+rVV10 single point, 2 runs (12 atoms): 19 s (48 k-points) and 36 s (75 k-points, spin-polarised) on 4 vCPUs (Intel Xeon).", "Our DFT code, r²SCAN+rVV10 relaxation (12 atoms, 75 k-points, 11 steps): 2.6 min on 4 vCPUs (Intel Xeon).", "Our DFT code, r²SCAN+rVV10 relaxation (12 atoms, 196 k-points, 2 steps): 18 s on 16 vCPUs (Intel Xeon).", "Our DFT code, r²SCAN+rVV10 single point with band energies, 3 runs (12 atoms, 75 k-points): from 22 s (bands at 9 k-points) to 27 s (bands at 22 k-points) on 4 vCPUs (Intel Xeon), summing to 75 s.", "Our DFT code, r²SCAN+rVV10+SOC single point with band energies, 2 runs (12 atoms, 48 k-points): 29 s (bands at 10 k-points) and 2.9 min (with a search for the band edges over many further k-points) on 16 vCPUs (Intel Xeon).", "Together these used 78 vCPU-minutes."]}}